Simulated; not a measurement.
{"formula": "Cu2FeGeSe4", "space_group": "I-42m", "property": "magnetic ground state among collinear orders", "method": {"name": "r²SCAN", "program": "dft", "known_error": "On insulators without a U in our tests, it told rightly whether a magnet has a net moment or is an antiferromagnet in 124 of 135, missed measured ordered moments by 0.4 μB on average, and gave an order to 9 of 22 that really have none."}, "notes": ["The moments are spins alone, and a site's is that within a sphere whose radius is about 0.4 of its atom's shortest bond."], "caution": "Some of these results are doubtful; see the notes after them.", "structure": {"cell": {"a": 5.61, "c": 11.011}, "sites": [["Cu", "4d", 0, 0.5, 0.25], ["Fe", "2a", 0, 0, 0], ["Ge", "2b", 0, 0, 0.5], ["Se", "8i", 0.2519, 0.2519, 0.1279]], "relaxed_in": "r²SCAN", "starting_structure": "a calculated one from the Materials Project"}, "values": {"magnetic_order": "antiferromagnetic", "kind_of_order_is_decided_in_this_method": true, "net_moment_μB_per_formula_unit": 0.0, "site_moments_μB": {"Fe": [3.28, -3.28], "Se": [0.03, -0.03]}, "list_of_orders": [{"order": "the ground state's order (spins opposed in half of the Fe–Fe pairs at 5.61 Å and half at 6.79 Å)", "energy_meV_per_magnetic_atom": -19.5}, {"order": "spins opposed in all of the Fe–Fe pairs at 5.61 Å and half at 6.79 Å", "energy_meV_per_magnetic_atom": -16.6}, {"order": "spins opposed in none of the Fe–Fe pairs at 5.61 Å and all at 6.79 Å", "energy_meV_per_magnetic_atom": -9.2}, {"order": "parallel spins", "energy_meV_per_magnetic_atom": 0}]}, "measured": ["The measured magnetic order is antiferromagnetic, down to 2 K, by magnetic susceptibility, on a polycrystal (Quintero et al., Physica Status Solidi B, 1998).", "A real order can be non-collinear, or repeat over a longer distance than any of the few arrangements that are calculated."], "ground_state": {"method": "r²SCAN", "program": "dft", "energy_above_hull_meV_per_atom": 13}, "notes_on_the_results": {"notes": ["By their coarse meshes of k-points, the list's energies can be several meV off.", "Spins are opposed in half of the Fe–Fe pairs at 5.61 Å and in half at 6.79 Å. The spins form alternating (101) layers, 5.0 Å apart.", "This is the lowest state found from five collinear starts. The list's distances and energies, per Fe, are from rougher runs with fewer k-points, on the structure relaxed from parallel spins. With the full k-points, and relaxed only where that promised a gain, this state lies 19.2 meV per Fe below parallel spins. The list leaves out the state without moments, which lies at +2212. In the list, the state at 0 is a metal.", "Without a U, the gap in r²SCAN of a compound with moments on an open d shell can be several times too narrow."]}}